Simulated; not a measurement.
{"formula": "Cs6Au2I2Br", "space_group": "C2/m", "property": "band gap", "method": {"name": "HSE06, without phonons or spin–orbit coupling", "program": "dft", "known_error": "In our tests HSE06 left no gap in two magnets that are measured to have one of about 1 eV or more."}, "notes": ["The calculation keeps the crystal's symmetry, so it could miss a gap that needs orbitals or charges to order, or atoms to pair.", "The remaining notes are on the crystal's structure and ground state.", "r²SCAN+rVV10 can give a metal moments that are too large, or that the real one lacks, and can choose the wrong order."], "caution": "The crystal's structure or ground state is in some doubt; see the notes after the results.", "structure": {"cell": {"a": 9.137, "b": 15.659, "c": 9.005, "beta": 109.54}, "sites": [["Cs", "4i", 0.2607, 0, 0.7711], ["Cs", "8j", 0.2469, 0.1652, 0.2334], ["Au", "4g", 0, 0.3299, 0], ["I", "4h", 0, 0.1649, 0.5], ["Br", "2a", 0, 0, 0]], "relaxed_in": "r²SCAN+rVV10", "starting_structure": "a calculated one from the Alexandria database"}, "values": {"band_gap_eV": 0.0}, "ground_state": {"method": "r²SCAN+rVV10", "program": "dft", "energy_above_hull_meV_per_atom": 82, "band_gap_eV": 0.0, "band_gap_with_spin_orbit_eV": 0.0, "magnetic_order": "ferromagnetic"}, "notes_on_the_results": {"notes": ["The bands touch, cross or nearly do, so any gap is under 0.05 eV.", "The band edges aren't followed once the gap has closed, so how far the bands overlap or have crossed is unknown.", "It isn't counted as a half-metal in HSE06: the majority spin has a gap of 0.36 eV, but the Fermi level lies at or beyond its lower edge.", "The remaining notes are on the crystal's structure and ground state.", "The ground state's bands, in r²SCAN+rVV10, touch or overlap only slightly, and that functional can close a real gap.", "Spin–orbit coupling takes the ground state's density of states at the Fermi level from 0.05 to 0.07 per eV per atom."]}, "run_times": {"this_property": ["HSE06 single point with band energies (11 atoms, 3×3×3 k-mesh, bands at 9 k-points, spin-polarised): 63 s on 32 vCPUs (Intel Xeon)."]}}